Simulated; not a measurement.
{"formula": "GeOF2", "space_group": "P2_1", "property": "band gap", "method": {"name": "HSE06, without phonons or spin–orbit coupling, but for the values that name the coupling", "program": "dft"}, "notes": ["Coordinates of k are in the reciprocal axes of the conventional cell."], "caution": "The crystal's structure or ground state is in some doubt; see the notes after the results.", "structure": {"cell": {"a": 4.699, "b": 8.28, "c": 5.502, "beta": 90.13}, "sites": [["Ge", "2a", 0.0071, 0, 0.3338], ["Ge", "2a", 0.3201, 0.7418, 0.0145], ["O", "2a", 0.1832, 0.8198, 0.2812], ["O", "2a", 0.196, 0.5566, 0.917], ["F", "2a", 0.218, 0.4805, 0.4276], ["F", "2a", 0.2521, 0.1437, 0.4083], ["F", "2a", 0.3261, 0.215, 0.9276], ["F", "2a", 0.2848, 0.8818, 0.7886]], "relaxed_in": "r²SCAN+rVV10", "starting_structure": "a calculated one from the Open Quantum Materials Database"}, "values": {"band_gap_eV": 6.32, "gap_type": "indirect", "valence_top_at": "zone-boundary point k = (0.5, 0, −0.5)", "conduction_bottom_at": "Γ", "least_direct_gap_eV": 6.47, "least_direct_gap_at": "Γ", "band_gap_with_spin_orbit_eV": 6.32}, "ground_state": {"method": "r²SCAN+rVV10", "program": "dft", "energy_above_hull_meV_per_atom": 57, "band_gap_eV": 4.93, "magnetic_order": "none"}, "notes_on_the_results": {"notes": ["Spin–orbit coupling doesn't change the gap in r²SCAN on this structure, and so is taken not to change HSE06's.", "The remaining notes are on the crystal's structure and ground state.", "The crystal's relaxation moved far from the starting structure.", "Another structure of this formula, one from our own calculations in space group P2_1/c, whose strongest bonds, judged by their lengths, form layers, lies 47 meV per atom below the crystal."], "on_the_method": {"known_error": "In our tests on 19 crystals other than halides to which it gave over 6 eV, HSE06 missed the measured gap, mostly an edge of absorption, by 0.65 eV on average, and was usually too narrow."}}, "run_times": {"this_property": ["HSE06 single point with band energies (16 atoms, 24 k-points, bands at 5 k-points): 20 s on 16 vCPUs (AMD EPYC).", "r²SCAN single point (16 atoms, 40 k-points): 9 s on 4 vCPUs (AMD EPYC).", "r²SCAN single point (16 atoms, 180 k-points): 11 s on 16 vCPUs (AMD EPYC).", "r²SCAN single point with band energies (16 atoms, 40 k-points, bands at 101 k-points): 11 s on 16 vCPUs (AMD EPYC).", "r²SCAN single point with band energies, 2 runs (16 atoms, 40 k-points): 14 s (bands at 15 k-points) and 19 s (bands at 40 k-points) on 4 vCPUs (AMD EPYC).", "r²SCAN+SOC single point with band energies (16 atoms, 40 k-points, with a search for the band edges over many further k-points): 42 s on 16 vCPUs (AMD EPYC).", "Together these used 25 vCPU-minutes.", "Of these, the runs added for a study of the band edges with spin–orbit coupling (methods run: r²SCAN, r²SCAN+SOC) used 20 vCPU-minutes.", "A calculation may also rest on runs that weren't added for it."]}}